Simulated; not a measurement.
{"formula": "Mg2I3Cl", "space_group": "C2/m", "property": "relaxed structure and formation energy", "method": {"name": "r²SCAN+rVV10", "program": "our DFT code", "known_error": "On layered crystals in our tests, it missed measured formation enthalpies by 0.08 eV per atom and volumes by 1.9% on average. Its competing phases and elements may have used any of our builds. Put on one zero, their energies agreed within 0.13 meV per atom in nine of ten, but about one magnetic run in fifty ended in another state."}, "notes": ["A learned potential took the relaxation's first steps, and DFT finished it. No distortion of lower symmetry was looked for, except any that an order of spins or orbitals brings, so the crystal may be unstable against one.", "The values with spin–orbit coupling rest on a further run, with no atom moved. All the others leave it out. In our tests on six compounds, our DFT code and VASP differed by 0.01 eV per atom on average in the coupling's effect on the formation energy.", "The hull is built from a list of measured and predicted phases of these elements, in the same method. Most of those were relaxed by a learned potential and then loosely by DFT, which in a few left the potential's cell as it was.", "A label such as Mg1 counts that element's sites, in the structure's order.", "The formation energy is relative to hcp Mg, solid I₂ and Cl₂ molecules.", "Our list of phases has no other structure of this formula, so none was compared.", "The gap of a halide in r²SCAN+rVV10 is typically 25 to 35% too narrow, by our tests.", "With spin–orbit coupling a gap in r²SCAN+rVV10 is usually too narrow, so it needn't be nearer the real one than the gap without."], "values": {"formation_energy_eV_per_atom": -1.446, "energy_above_hull_meV_per_atom": 28, "cohesive_energy_eV_per_atom": 3.0, "band_gap_eV": 4.04, "gap_is_direct": false, "least_direct_gap_eV": 4.19, "density_g_per_cm3": 3.93, "volume_Å3_per_atom": 32.71, "magnetic_order": "none", "formation_energy_with_spin_orbit_eV_per_atom": -1.432, "band_gap_with_spin_orbit_eV": 3.85, "least_direct_gap_with_spin_orbit_eV": 3.99, "dimensions_of_bonding": 2, "is_polar": false, "nearest_neighbours_Å": {"Mg–Cl": 2.52, "Mg–I": 2.85}, "neighbours": {"Mg1": "2 Cl at 2.59 Å (103° apart) and 4 I (1 at 2.85, 1 at 2.87 and 2 at 2.95 Å) [MgCl₂I₄ octahedron, angles 85 to 103°]", "Mg2": "1 Cl at 2.52 Å and 5 I (2 at 2.88, 2 at 2.89 and 1 at 2.98 Å) [MgClI₅ octahedron]", "I1": "3 Mg (1 at 2.87 and 2 at 2.89 Å)", "I2": "3 Mg (2 at 2.88 and 1 at 2.98 Å)", "I3": "3 Mg (1 at 2.85 and 2 at 2.95 Å)", "Cl": "3 Mg (1 at 2.52 and 2 at 2.59 Å)"}, "shortest_distances_of_other_pairs_Å": {"Mg–Mg": 3.89}, "lowest_mixture_of_other_formulas": [{"formula": "MgI2", "space_group": "P-3m1", "share_of_atoms": 0.75, "formation_energy_eV_per_atom": -1.223, "structure_is_from": "the Materials Project"}, {"formula": "MgCl2", "space_group": "R-3m", "share_of_atoms": 0.25, "formation_energy_eV_per_atom": -2.229, "structure_is_from": "the Materials Project"}], "energy_above_that_mixture_meV_per_atom": 28}, "structure": {"cell": {"a": 17.964, "b": 4.05, "c": 13.782, "beta": 128.47}, "sites": [["Mg", "4i", 0.2434, 0, 0.1232], ["Mg", "4i", 0.2558, 0, 0.6351], ["I", "4i", 0.1179, 0, 0.1858], ["I", "4i", 0.3688, 0, 0.5434], ["I", "4i", 0.3741, 0, 0.0716], ["Cl", "4i", 0.1724, 0, 0.7294]], "relaxed_in": "r²SCAN+rVV10", "before_relaxation": {"source": "a calculated one from the Alexandria database", "space_group": "C2/m", "cell": {"a": 19.588, "b": 4.1, "c": 13.9, "beta": 125.33}, "sites": [["Mg", "4i", 0.2364, 0, 0.1167], ["Mg", "4i", 0.2622, 0, 0.6398], ["I", "4i", 0.1246, 0, 0.1913], ["I", "4i", 0.3514, 0, 0.5259], ["I", "4i", 0.362, 0, 0.0678], ["Cl", "4i", 0.1904, 0, 0.7436]]}}, "notes_on_the_results": {"notes": ["Through its 4 I and 2 Cl, Mg1 shares edges with 6 Mg. Through its 5 I and 1 Cl, Mg2 shares edges with 6 Mg.", "The strongest bonds, judged by their lengths, form layers, and the shortest contact between those is I–I at 4.14 Å.", "No moments survive from a start with parallel spins.", "The band gap is indirect, from the zone-boundary point k = (0, 0, 0.5) to the zone-boundary point k = (1, 0, 0). The least direct gap lies at the zone-boundary point k = (1, 0, 0). Here k is in the reciprocal axes of the conventional cell."]}, "run_times": {"relaxation_and_ground_state": ["The learned potential PET-MAD, first guess at the structure, which DFT may not use (12 atoms): 8 s on 4 vCPUs (AMD EPYC).", "Our DFT code, r²SCAN+rVV10 single point, 2 runs (12 atoms): 12 s (20 k-points) and 35 s (24 k-points, spin-polarised) on 4 vCPUs (Intel Xeon).", "Our DFT code, r²SCAN+rVV10 relaxation, 2 runs (12 atoms): 9 s (108 k-points, 2 steps) and 11 s (24 k-points, 7 steps) on 16 vCPUs (Intel Xeon).", "Our DFT code, r²SCAN+rVV10 single point with band energies, 2 runs (12 atoms, 36 k-points): 7 s (bands at 46 k-points) and 11 s (bands at 76 k-points) on 16 vCPUs (Intel Xeon).", "Our DFT code, r²SCAN+rVV10+SOC single point with band energies, 2 runs (12 atoms, 20 k-points): 14 s (bands at 10 k-points) and 17 s (with a search for the band edges over many further k-points) on 16 vCPUs (Intel Xeon).", "Together these used 22 vCPU-minutes."]}}